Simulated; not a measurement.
{"formula": "CsAlF4", "space_group": "P-62m", "property": "Bader charges", "method": {"name": "r²SCAN, with Bader's analysis of the density", "program": "our DFT code", "known_error": "In our tests on over 100 crystals, our DFT code's and VASP's mean charges of an element differed by 0.01 e in the median, and by about 0.3 e at most, in perchlorates, where our DFT code's match a calculation with all the electrons."}, "notes": ["A Bader charge is not an oxidation state: in a salt it's usually smaller, and in an alloy it also counts how the atoms share the space.", "Our own script averages the atoms' charges, and gives any maximum of the density on a bond between two like atoms of a non-metal or metalloid to those atoms.", "The remaining notes are on the crystal's structure and ground state.", "The gap of a halide in r²SCAN is typically 25 to 35% too narrow, by our tests."], "values": {"mean_charges_e": {"Cs": 0.93, "Al": 2.64, "F": -0.89}, "mean_basin_volumes_Å3": {"Cs": 32.7, "Al": 3.0, "F": 14.4}}, "structure": {"cell": {"a": 9.467, "c": 3.717}, "sites": [["Cs", "3f", 0.4305, 0, 0], ["Al", "3g", 0.7828, 0, 0.5], ["F", "3f", 0.7908, 0, 0], ["F", "3g", 0.1546, 0, 0.5], ["F", "6k", 0.1572, 0.7357, 0.5]], "relaxed_in": "r²SCAN", "starting_structure": "a measured one from the Crystallography Open Database"}, "ground_state": {"method": "r²SCAN", "program": "our DFT code", "energy_above_hull_meV_per_atom": 0, "magnetic_order": "none"}, "notes_on_the_results": {"notes": ["The basins leave out 3% of the cell, where the density is under 0.001 electrons per bohr³."]}, "run_times": {"this_property": ["Our DFT code, r²SCAN single point with Bader charges (18 atoms, 160 k-points): 19 s on 4 vCPUs (AMD EPYC)."]}}